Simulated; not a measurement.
{"formula": "Na3VP3O9N", "space_group": "P2_13", "property": "effective masses", "method": {"name": "r²SCAN+U without spin–orbit coupling or phonons, as the bare bands' conductivity masses, averaged over each edge's carriers at 300 K", "program": "The DFT code and BoltzTraP2 26.3.1"}, "notes": ["The distance to the next band is the least at one k-point, among the states within 0.1 eV of the edge.", "A density-of-states mass is that of one band with both spins which would hold as many carriers.", "The moments are held in their order, which a real crystal may have lost at 300 K. Another order, even of nearly the same energy, can halve or double a heavy mass.", "Values are capped at 50 mₑ. A heavier mass is only rough, and the interpolation's noise can make it far too light.", "These masses can depend strongly on the U, and with the same U two codes differed by a quarter in one of our tests. Real carriers in such a crystal may hop as small polarons, which are left out.", "The remaining notes are on the crystal's structure and ground state.", "In our tests on oxides, the gap in r²SCAN with a U missed measured ones by 0.5 eV on average, and was about as often too wide as too narrow.", "r²SCAN+U can choose the wrong magnetic order, or give one to a crystal that really has none."], "caution": "Some of these results are doubtful; see the notes after them.", "structure": {"cell": {"a": 9.423}, "sites": [["Na", "4a", 0.0088, 0.0088, 0.0088], ["Na", "4a", 0.392, 0.392, 0.392], ["Na", "4a", 0.8016, 0.8016, 0.8016], ["V", "4a", 0.5798, 0.5798, 0.5798], ["P", "12b", 0.0834, 0.245, 0.3325], ["O", "12b", 0.0002, 0.1113, 0.372], ["O", "12b", 0.0226, 0.8532, 0.2272], ["O", "12b", 0.0485, 0.8317, 0.8087], ["N", "4a", 0.1966, 0.1966, 0.1966]], "relaxed_in": "r²SCAN+U (U = 1 eV on V)", "starting_structure": "a measured one from the Crystallography Open Database"}, "values": {"electron_mass_mₑ": "over 50", "electron_density_of_states_mass_mₑ": 27, "effective_density_of_conduction_states_at_300_K_per_cm3": 3.6e+21, "conduction_bottom_at": "X", "distance_to_the_next_conduction_band_of_its_spin_eV": 0.0, "distance_to_the_conduction_bottom_of_the_other_spin_eV": 1.22, "hole_mass_mₑ": 15, "hole_density_of_states_mass_mₑ": 8.7, "effective_density_of_valence_states_at_300_K_per_cm3": 6.4e+20, "valence_top_at": "Γ", "distance_to_the_next_valence_band_of_its_spin_eV": 0.0, "distance_to_the_valence_top_of_the_other_spin_eV": 1.51}, "ground_state": {"method": "r²SCAN+U", "program": "dft", "energy_above_hull_meV_per_atom": 0, "magnetic_order": "ferromagnetic", "kind_of_order_is_decided_in_this_method": false}, "notes_on_the_results": {"notes": ["The conduction band comes within 0.02 eV of its bottom at Γ too.", "Electrons, whose edge lies at X: 500 mₑ in all directions. Their band comes within 0.02 eV of that edge at Γ, where the gap counts as direct. Their density-of-states mass, that of one band with both spins which would hold as many carriers as all their valleys do, is 27.2 mₑ. Two bands of one spin meet at the edge, to within 5 meV. The other spin's edge lies about 1.22 eV higher.", "Two bands of one spin meet at the valence top, to within 5 meV.", "The gap of these bands, 1.76 eV, is well under HSE06's, 3.43, but HSE06 can overstate the gaps of such compounds, so either may be the nearer.", "The interpolation failed our checks on a uniform k-mesh of 125 points, so these masses are from one of 250, with any finer points near the band edges.", "The remaining notes are on the crystal's structure and ground state.", "The magnetic order is undecided, since the lowest states are too close to rank with confidence.", "The gap depends on the order: in r²SCAN+U and on the same k-points, another state, with opposed spins and no net moment, has a gap that is 0.07 eV wider."], "on_the_method": {"known_error": "We have no test on magnets or on bands as narrow as its electrons' and holes', whose masses depend strongly on the functional and the U, and whose real carriers often hop as small polarons."}}, "run_times": {"this_property": ["r²SCAN+U single point with band energies, 15 runs (68 atoms, 54 k-points, spin-polarised): from 39 s (bands at 1 k-point) to 8.0 min (bands at 160 k-points) on 16 vCPUs (AMD EPYC), summing to 74 min.", "BoltzTraP2, band interpolation and Boltzmann transport, 2 runs (68 atoms, 12 bands): 3 s (11 irreducible k-points) and 3 s (212 irreducible k-points) on 4 vCPUs (AMD EPYC).", "Together these used 20 vCPU-hours."]}}